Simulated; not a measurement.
{"formula": "ScPO4", "space_group": "P6_3mc", "property": "band gap", "method": {"name": "HSE06, without phonons or spin–orbit coupling, but for the values that name the coupling", "program": "dft"}, "values": {"band_gap_eV": 6.72, "gap_type": "direct", "valence_top_at": "Γ", "conduction_bottom_at": "Γ", "least_direct_gap_eV": 6.72, "band_gap_with_spin_orbit_eV": 6.71}, "measured": ["Measured on ScPO4 (I41/amd): band gap 7.2 eV.", "Measured on ScPO4 (I41/amd): optical gap 7.0 eV (single crystal, excitonic)."], "structure": {"cell": {"a": 5.696, "c": 9.265}, "sites": [["Sc", "2b", "1/3", "2/3", 0], ["P", "2b", "1/3", "2/3", 0.3759], ["O", "2b", "1/3", "2/3", 0.2108], ["O", "6c", 0.4796, 0.5204, 0.431]], "relaxed_in": "r²SCAN", "starting_structure": "a calculated one from the Open Quantum Materials Database"}, "ground_state": {"method": "r²SCAN", "program": "dft", "energy_above_hull_meV_per_atom": 153, "band_gap_eV": 5.8, "magnetic_order": "none"}, "notes_on_the_results": {"notes": ["The gap with spin–orbit coupling is HSE06's, less the 0.01 eV that the coupling takes from the gap in r²SCAN on this structure.", "The remaining notes are on the crystal's structure and ground state.", "The crystal lies 153 meV per atom above another structure of this formula, a measured one (COD 9001949) in space group I4_1/amd."], "on_the_method": {"known_error": "In our tests on 19 crystals other than halides to which it gave over 6 eV, HSE06 missed the measured gap, mostly an edge of absorption, by 0.65 eV on average, and was usually too narrow."}}, "run_times": {"this_property": ["HSE06 single point with band energies (12 atoms, 32 k-points, bands at 2 k-points): 16 s on 16 vCPUs (AMD EPYC).", "r²SCAN+SOC single point with band energies (12 atoms, 48 k-points, with a search for the band edges over many further k-points): 15 s on 16 vCPUs (AMD EPYC).", "Together these used 8.3 vCPU-minutes.", "Of these, the runs added for a study of the band edges with spin–orbit coupling (methods run: r²SCAN+SOC) used 4.0 vCPU-minutes.", "A calculation may also rest on runs that weren't added for it."]}}